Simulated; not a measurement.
{"formula": "Cu2CdSiTe2S2", "space_group": "C2", "property": "surface energy and band edges", "of": {"face": "(1 1 0)", "terminations": ["half a plane of Te, with Cu at 0.51 Å beneath it as cut", "half a plane of Te, with Cd at 0.87 Å beneath it as cut"]}, "method": {"name": "r²SCAN on a slab, with HSE06 for the band edges that are marked so", "program": "dft", "known_error": "In our tests on ten faces, ionisation energies were on average 0.4 eV off in HSE06 and 0.8 in r²SCAN, and up to 1.1 and 1.7 too low (MgO), and seven faces' affinities 0.3 and 0.4 eV off on average, and up to 0.9 and 1.2; the surface energy is untested."}, "notes": ["The cut leaves half of one plane on each side, and a face that ends in a whole plane can have very different values.", "The cut breaks 4.1 Cd–Te (2.81 Å), 2.8 Cu–S (2.30 Å), 2.8 Cu–Te (2.59 to 2.61 Å) and 1.4 Si–Te (2.53 Å) bonds per nm², for the two new faces together.", "The slab's two sides differ, so its energy and stress are their means, and any pair of numbers is in the order of the terminations.", "The slab is bare and stoichiometric. A learned potential (PET-OMat) chose its cut and starting positions, from which r²SCAN relaxed it, with its middle held. A reconstruction may have been missed.", "The values leave out spin–orbit coupling.", "The remaining notes are on the crystal's structure and ground state.", "r²SCAN puts Cu's and Ag's filled d levels too high, so such a compound's gap is typically 0.6 to 1.1 eV too narrow, and can close."], "caution": "Some of these results are doubtful; see the notes after them.", "values": {"mean_surface_energy_J_per_m2": 0.5, "ionisation_energy_eV": [5.26, 4.95], "electron_affinity_eV": [4.28, 3.97], "ionisation_energy_hse06_eV": [5.78, 5.46], "electron_affinity_hse06_eV": [4.16, 3.84], "mean_tensile_surface_stress_averaged_over_directions_N_per_m": 0.2, "outer_atoms_move_out_from_slab_middle_A": [{"Te": 0.09}, {"Te": 0.45}]}, "structure": {"cell": {"a": 12.281, "b": 5.805, "c": 5.792, "beta": 115.89}, "sites": [["Cu", "4c", 0.25, 0, 0.3014], ["Cd", "2a", 0, 0.4802, 0], ["Si", "2b", 0, 0.0436, 0.5], ["Te", "4c", 0.1387, 0.7884, 0.8628], ["S", "4c", 0.126, 0.2372, 0.4034]], "relaxed_in": "r²SCAN", "starting_structure": "a calculated one from the Open Quantum Materials Database", "slab": {"atoms": 64, "thickness_A": 20.6, "surface_cell": {"a": 5.79, "b": 12.49, "gamma": 88.0}}}, "ground_state": {"method": "r²SCAN", "program": "dft", "energy_above_hull_meV_per_atom": 58, "magnetic_order": "none"}, "notes_on_the_results": {"notes": ["Relaxing forms new Cd–Te bonds of 2.80 Å in place of severed ones.", "It moves Cd atoms by up to 2.0 Å, so the values are of a face that has rearranged, and may no longer end as it was cut.", "Another cut of this face gives 0.42 J/m², as the mean of its two sides."]}, "run_times": {"this_property": ["The learned potential PET-OMat, first guess at the structure, which DFT may not use (8 atoms): 11 s on 4 vCPUs (Intel Xeon).", "The learned potential PET-OMat, screening and relaxations of candidate slabs, 3 runs (at most 128 atoms): from 83 s (1 face) to 4.1 min (15 faces) on 16 vCPUs (AMD EPYC), summing to 7.4 min.", "r²SCAN relaxation in a fixed cell, 8 runs (cell with vacuum): from 25 s (24 atoms, 16 k-points, 6 steps) to 2.6 min (64 atoms, 12 k-points, 8 steps) on 16 vCPUs (AMD EPYC), summing to 10 min.", "r²SCAN single point, 3 runs: from 27 s (24 atoms, 9 k-points, cell with vacuum) to 54 s (24 atoms, 25 k-points, cell with vacuum) on 4 vCPUs, summing to 1.9 min.", "r²SCAN single point, 19 runs: from 14 s (16 atoms, 105 k-points) to 4.5 min (64 atoms, 50 k-points, cell with vacuum) on 16 vCPUs, summing to 24 min.", "r²SCAN single point with band energies, 4 runs (cell with vacuum): from 54 s (32 atoms, 25 k-points, bands at 28 k-points) to 3.0 min (64 atoms, 15 k-points, bands at 22 k-points) on 16 vCPUs (AMD EPYC), summing to 9.5 min.", "r²SCAN single point with band energies, 2 runs (8 atoms, bands at 1 k-point): 10 s (75 k-points) and 17 s (5×5×5 k-mesh) on 4 vCPUs (AMD EPYC).", "HSE06 single point with band energies (8 atoms, 75 k-points, bands at 2 k-points): 38 s on 16 vCPUs (AMD EPYC).", "HSE06 single point, 4 runs (cell with vacuum): from 51 s (24 atoms, 9 k-points) to 3.7 min (48 atoms, 6 k-points) on 16 vCPUs (AMD EPYC), summing to 11 min.", "Together these used 17 vCPU-hours.", "These runs were for 4 cuts of its faces together."]}}